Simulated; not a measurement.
{"fragment": "BCl2", "formula": "BCl2", "face": "Rh(211)", "about": "Part of a network of reactions for the thermal atomic layer deposition of Rh on itself. The slab was cut from the crystal at rev-vdW-DF2's lattice (a = 3.811 Å), and is 8.4 Å thick, with its lowest 50% of atoms held. It has (111) terraces three atoms wide, between (100) steps. In rev-vdW-DF2's tests of this slab with Cl, CO and an adatom, a finer k-mesh than the energies' moved an energy of adsorption by up to 0.02 eV (1.3%), a wider cell (where the site was the same) by 0.006 eV (0.4%), and more held layers by 0.03 eV (1.7%), where the percentages are of those energies' mean size. The clean slab has no moment in rev-vdW-DF2, but r²SCAN+rVV10 has a magnetic state that is 2 meV an atom lower, which isn't used.", "method": "Plane-wave PAW DFT. rev-vdW-DF2 made the structures and vibrations, from starts that learned potentials proposed, and r²SCAN+rVV10, optB88-vdW and RPBE are single points on those structures. optB88-vdW is close kin to rev-vdW-DF2, so their agreement shows little, and RPBE has no dispersion, so it binds large fragments too weakly. A star marks what is adsorbed. Each fragment is alone in its cell on a clean face, where a film that grows is crowded and rough. Energies are electronic, with no zero-point energy unless they say so. The slab is Rh72, with its lowest 36 atoms held, in a cell of 1.07 nm² by 25 Å, with a dipole correction. Its k-mesh is 2×2 shifted for structures and 3×3 for energies, which are extrapolated from a Gaussian smearing of 0.2 eV. Each energy had a search for lower electronic states. rev-vdW-DF2's also tested for a magnet, and the other methods have spin only where it found one. Free molecules and solids were relaxed in rev-vdW-DF2 too, in cells and meshes of their own, and each method has one cutoff for them and the slab. Atoms count as bonded within 1.22 times the sum of their covalent radii plus 0.1 Å, and hollows of different stacking aren't told apart. Wavenumbers are with the slab held still, so by the reduced mass the stretch of a bond to one of its atoms is too low, by up to about half where that atom is much the lighter.", "search": "The learned potential PET-MAD relaxed 112 starts, which were made by docking it at random sites. It then tried 64 changes to the lowest. Another learned potential relaxed 144 more starts. DFT relaxed 5 of the proposed structures.", "known_errors": ["Against 9 binding energies of H, O and small molecules on Ru, Rh and Ir, derived from measurements, the mean absolute error was 0.33 eV (29% of the mean size) in rev-vdW-DF2, 0.49 (43%) in r²SCAN+rVV10, 0.33 (29%) in optB88-vdW and 0.29 (25%) in RPBE. In rev-vdW-DF2, all of them were too strong. RPBE's error is mostly that of NH₃ and two alkanes, which it binds too weakly or not at all. In rev-vdW-DF2, 7 differences between them of over 0.2 eV (0.61 on average) were 25% off, and 100% had the right sign. So rev-vdW-DF2 missed our pass mark (0.2 eV and 25%, with differences under 50% off and 85% right in sign). Trends between faces are barely tested. No measured case had a halogen, a precursor or a large ligand, or was on Mo or a compound.", "A random 75 early fragments were searched again, about three times as hard and from another seed. In rev-vdW-DF2 that found a state over 0.1 eV lower (3% of a mean formation energy) in 6 of them, by at most 0.8 eV. The larger ones among them had had about 50 to 65 starts on PET-MAD, where later ones have 112."], "first_starts_that_became_something_else_on_PET-MAD": {"BCl* + Cl*": 50}, "formation_energy_eV": {"reaction": "2 HCl(g) + BH3(g) → BCl2* + 2.5 H2(g)", "rev-vdW-DF2": -3.54, "r²SCAN+rVV10": -3.84, "optB88-vdW": -3.44, "RPBE": -2.25, "range": "1.59 eV, 49% of their mean size (0.40 eV without RPBE)", "signs": "agree"}, "in_rev-vdW-DF2": {"bonded": "Cl to 2 Rh; B to 2 Rh; Cl to 1 Rh", "bonds_to_the_slab_Å": {"Cl1–Rh(s)": [2.52, 2.55], "B2–Rh(s)": [2.06, 2.1], "Cl3–Rh(s)": [2.53]}, "own_bonds_Å": {"Cl1–B2": 2.01, "B2–Cl3": 1.87}, "bader_charge_e": -0.16, "bader_charges_e": {"Cl1": -0.5, "B2": 0.92, "Cl3": -0.58}, "work_function_eV": {"clean": 5.15, "with_it": 5.09}, "d_band_centre_of_the_bonded_atoms_when_clean_eV": -1.76, "largest_move_of_a_slab_atom_Å": 0.12, "wavenumbers_cm-1": "80 87 103 141 191 230 375 403 614", "poses_and_their_eV_above_it_on_the_structures_mesh": [["Cl to 2 Rh; B to 2 Rh; Cl to 1 Rh", 0.0], ["Cl to 1 Rh (×2); B to 2 Rh", 0.08], ["Cl to 1 Rh (×2); B to 2 Rh", 0.23]], "structure_Å": "Cl1 0.00 0.00 1.61; B2 0.24 1.67 0.53; Cl3 -0.40 3.02 1.66; Rh(s) -2.00 -0.25 0.04; Rh(s) 0.17 -1.96 0.04; Rh(s) -0.57 1.46 -1.36; Rh(s) 1.90 2.27 -0.61; Rh(s) -0.21 4.05 -0.64"}, "doubts": ["Some of these results are doubtful; see the notes after them."], "notes_on_the_results": {"doubts": ["In DFT 1 of its 5 starts didn't stay whole, and the lowest of those became BCl* + Cl*, so this minimum may be a high and short-lived one, whose energy is no guide to how strongly the face binds it."]}, "run_times": ["a search for a fragment's poses with the learned potential PET-MAD (75 atoms): 447 s on 16 vCPUs (AMD EPYC).", "relaxations with a learned potential, and not DFT (75 atoms): 16 s on one shared H100.", "rev-vdW-DF2 relaxation of a slab, 6 runs (72 to 75 atoms): 34 to 268 s each on 16 vCPUs (AMD EPYC, Intel Xeon).", "rev-vdW-DF2 single point on a slab, with a search for lower electronic states, 4 runs (72 to 75 atoms): 25 to 385 s each on 16 vCPUs (AMD EPYC).", "r²SCAN+rVV10 single point on a slab, with a search for lower electronic states, 2 runs (72 to 75 atoms): 122 to 153 s each on 16 vCPUs (AMD EPYC).", "optB88-vdW single point on a slab, with a search for lower electronic states, 2 runs (72 to 75 atoms): 38 to 49 s each on 16 vCPUs (AMD EPYC).", "RPBE single point on a slab, with a search for lower electronic states, 2 runs (72 to 75 atoms): 29 to 60 s each on 16 vCPUs (AMD EPYC, Intel Xeon).", "rev-vdW-DF2 force constants of an adsorbate by finite differences in the DFT code (75 atoms): 236 s on 16 vCPUs (AMD EPYC)."]}